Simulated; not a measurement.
{"formula": "Y6IrTe2", "space_group": "P-62m", "property": "orbital make-up of the electronic states", "method": {"name": "r²SCAN+rVV10, with Löwdin's projections of the states", "program": "our DFT code", "known_error": "In our tests on 61 crystals, our DFT code and VASP agreed within 0.05 eV on a centre and 1 point on a share nine times in ten, but another choice of orbitals often changes a share by 10 to 60% of itself, and typically moves a centre by 0.1 eV, or by 0.3 for an early metal's d and 0.7 for a metal's p."}, "notes": ["Our DFT code projects the states on free atoms' orbitals, made orthogonal by Löwdin's method, and our own script averages over energy, so counts and shares are approximate.", "A shell's centre is the mean energy of the middle 80% of its filled states, over all its element's atoms, and its marks are the means around their 10% and 90% points. Its count includes its share of the bonds, so a formally empty shell has one too.", "Energies are from the Fermi level, and states are counted down to −12 eV, or −17 for Y 4d, Te 5s and Te 5p. A shell may have gaps between its marks, so its centre is a mean and needn't be a level. Weight in a distant band can pull a mark far out, and the centre too.", "Densities of states are of both spins, and are converged to about 5%, except beside narrow peaks and in dips. Those at the Fermi level are averaged over about 0.1 eV, so beside a steep edge they take in its tail.", "The rest of the states lies in shells that aren't named, such as most elements' outer s, or in no orbital, as between the atoms. Most metals' empty p shells aren't projected on, so their neighbours' counts and shares take in part of that weight.", "The d shell of Y is wide enough to take in part of the neighbours' states, so its weight in the filled states and at the Fermi level can be too high.", "These states are calculated without spin–orbit coupling, which would split Ir 5d and Te 5p."], "caution": "The crystal's structure or ground state is in some doubt; see the notes after the results.", "structure": {"cell": {"a": 8.301, "c": 4.023}, "sites": [["Y", "3f", 0.3958, 0, 0], ["Y", "3g", 0.7594, 0, 0.5], ["Ir", "1a", 0, 0, 0], ["Te", "2d", "1/3", "2/3", 0.5]], "relaxed_in": "r²SCAN+rVV10", "starting_structure": "a calculated one from the Alexandria database"}, "values": {"filled_shells": {"Y 4d": {"electrons_per_atom": 2.2, "centre_eV": -1.85, "lower_mark_eV": -5.3, "upper_mark_eV": -0.2}, "Ir 5d": {"electrons_per_atom": 8.0, "centre_eV": -2.88, "lower_mark_eV": -3.3, "upper_mark_eV": -2.2}, "Te 5s": {"electrons_per_atom": 1.6, "centre_eV": -12.57, "lower_mark_eV": -12.8, "upper_mark_eV": -11.7}, "Te 5p": {"electrons_per_atom": 4.4, "centre_eV": -4.41, "lower_mark_eV": -5.4, "upper_mark_eV": -2.7}}, "states_at_the_fermi_level_per_eV_per_atom": 0.81, "mean_states_per_eV_per_atom_in_ranges_from_the_fermi_level": {"−1.5 to 0 eV": 0.75, "−0.3 to 0 eV": 0.95, "0 to 0.3 eV": 0.91, "0 to 1.5 eV": 0.79}, "shares_at_the_fermi_level_percent": {"Y 4d": 79, "Ir 5d": 5, "Te 5p": 2, "the rest": 13}, "states_at_the_fermi_level_per_eV_per_atom_of_its_element": {"Y 4d": 0.97, "Ir 5d": 0.4, "Te 5s": 0.008, "Te 5p": 0.06}}, "ground_state": {"method": "r²SCAN+rVV10", "program": "our DFT code", "energy_above_hull_meV_per_atom": 22, "magnetic_order": "ferromagnetic", "kind_of_order_is_decided_in_this_method": false}, "notes_on_the_results": {"notes": ["Within 1.5 eV of the Fermi level the density of states, per eV and atom and averaged over about 0.1 eV, is highest (1.05) at +0.20 eV. Within 1.5 eV of the Fermi level it is lowest (0.37) at the lower end of that range.", "The remaining notes are on the crystal's structure and ground state.", "Another structure of this formula, one built by analogy with a form of Y₆RhTe₂, in space group Pnma, lies 19 meV per atom below the crystal.", "The magnetic order is undecided, since the lowest states are too close to rank with confidence. DFT often gives a metal weak moments that the real one lacks, so this one's may not be real."]}, "run_times": {"this_property": ["Our DFT code, r²SCAN+rVV10 single point with density of states, 2 runs (9 atoms, 1,296-point k-mesh for the density of states, spin-polarised): 68 s (225 k-points) and 86 s (832 k-points) on 16 vCPUs (AMD EPYC)."]}}